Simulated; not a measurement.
{"formula": "Cd2SeS", "space_group": "P3m1", "property": "second-order optical susceptibility", "method": {"name": "r²SCAN perturbation theory to third order, for the electrons at low frequency with the ions held, on the structure from r²SCAN+rVV10", "program": "The DFT code, with our own scripts for the figures over directions", "known_error": "In our tests on CdTe, ZnGeP₂, GaAs and ZnO, whose gaps in r²SCAN are under 1.5 eV, the largest entries were 1.2, 1.2, 1.35 and 3.2 times those measured with infrared light (ZnO's by Zu et al., arXiv:2304.14532), and a smaller entry was far rougher."}, "notes": ["The response has local fields but no excitons, and keeps r²SCAN's own gap, which is about 1.3 eV on its k-mesh, though a mesh can miss the band edges.", "d is half of χ⁽²⁾, in Voigt's notation with x along a and z along c. Symmetry, and Kleinman's at low frequency, gives the entries that aren't listed, and all change sign in the inverted crystal.", "A powder's d is Kurtz and Perry's root mean square over orientations, which ignores phase matching. The largest d is a size, without its sign.", "The remaining notes are on the crystal's structure and ground state.", "The gap in r²SCAN+rVV10 is typically 20 to 30% too narrow, by our tests."], "structure": {"cell": {"a": 4.227, "c": 6.896}, "sites": [["Cd", "1a", 0, 0, 0], ["Cd", "1b", "1/3", "2/3", 0.4787], ["Se", "1a", 0, 0, 0.6162], ["S", "1b", "1/3", "2/3", 0.111]], "relaxed_in": "r²SCAN+rVV10", "starting_structure": "a calculated one from the Materials Project"}, "values": {"powder_d_pm_per_V": 10.4, "largest_d_with_pump_and_harmonic_polarised_alike_pm_per_V": 21.9, "light_polarised_for_that_d": "along c", "d_pm_per_V": {"d33": -21.9, "d31": 7.63, "d22": -3.54}, "refractive_indices_for_light_polarised": {"across c": 2.423, "along c": 2.434}, "miller_ratio_pm_per_V": 0.089}, "measured": ["Measured on Cd2SeS (alloy, P63mc): refractive index 2.35 (film, transmission)."], "ground_state": {"method": "r²SCAN+rVV10", "program": "dft", "energy_above_hull_meV_per_atom": 7, "magnetic_order": "none"}, "notes_on_the_results": {"notes": ["Miller's ratio is the powder's d over the cube of the mean linear susceptibility. The run bounds its own numerical error at 0.01 pm/V in an entry of d."]}, "run_times": {"this_property": ["r²SCAN DFPT Raman tensors and χ⁽²⁾ with their ground state (4 atoms, 144 k-points, 847-point k-mesh for the density and further k-points of its own for the field's response): 4.1 min on 16 vCPUs (AMD EPYC)."]}}